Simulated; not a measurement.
{"formula": "C5H4CdN2O5", "space_group": "P2_1/c", "property": "refractive index and optical absorption", "method": {"name": "r²SCAN+rVV10 by independent particles, moved to HSE06's gap, without excitons, local fields, phonons or spin–orbit coupling", "program": "dft", "known_error": "In our tests on 54 crystals with direct gaps over 1.2 eV, it missed the refractive index measured below the gap by 3% on average, while Abbe numbers were about a quarter too high, and absorption near the edge was often only half the measured."}, "notes": ["Local fields would lower the index and the absorption most for light polarised perpendicular to its layers. In our tests on four layered semiconductors, that index less the one within the layers was 0.2 to 0.6 too high, so a large birefringence may be half the real one, and a small one many times too small or of the wrong sign.", "The remaining notes are on the crystal's structure and ground state.", "The gap in r²SCAN+rVV10 is typically 20 to 30% too narrow, by our tests."], "values": {"refractive_index_at_long_wavelengths": 1.81, "electronic_permittivity": 3.29, "refractive_index_at_589_nm": 1.86, "refractive_index_at_589_nm_by_polarisation": {"at 9° from a": 1.6, "along b": 1.91, "nearly perpendicular to the ab plane": 2.03}, "birefringence_at_long_wavelengths": 0.381, "birefringence_at_589_nm": 0.433, "abbe_number": 25, "onset_of_direct_absorption_at_1_per_μm_eV": 4.27, "onset_above_band_gap_eV": 0.14, "onset_of_direct_absorption_at_10_per_μm_eV": 4.37, "direct_absorption_at_589_nm_per_μm": 0, "efficiency_of_an_ideal_solar_cell_0.5_μm_thick_by_direct_absorption_percent": 0.0}, "structure": {"cell": {"a": 6.275, "b": 9.92, "c": 10.862, "beta": 109.76}, "sites": [["Cd", "4e", 0.0557, 0.0693, 0.1684], ["C", "4e", 0.0872, 0.2186, 0.8958], ["C", "4e", 0.1874, 0.1544, 0.4618], ["C", "4e", 0.2378, 0.5617, 0.9625], ["C", "4e", 0.3102, 0.1176, 0.5895], ["C", "4e", 0.4264, 0.1887, 0.7141], ["O", "4e", 0.0155, 0.2176, 0.7737], ["O", "4e", 0.0721, 0.1164, 0.9636], ["O", "4e", 0.3187, 0.6271, 0.4331], ["O", "4e", 0.4082, 0.1833, 0.2164], ["O", "4e", 0.458, 0.6166, 0.6931], ["N", "4e", 0.1471, 0.0409, 0.3849], ["N", "4e", 0.3367, 0.5193, 0.0855], ["H", "4e", 0.2368, 0.6655, 0.9322], ["H", "4e", 0.3848, 0.6214, 0.5291], ["H", "4e", 0.4379, 0.6206, 0.3949], ["H", "4e", 0.4269, 0.5804, 0.1635]], "relaxed_in": "r²SCAN+rVV10", "starting_structure": "a measured one from the Crystallography Open Database"}, "ground_state": {"method": "r²SCAN+rVV10", "program": "dft", "energy_above_hull_meV_per_atom": 119, "magnetic_order": "none"}, "notes_on_the_results": {"notes": ["Every transition is moved up by 0.82 eV, which makes the least direct gap 4.13 eV, as in HSE06. That is also its band gap.", "The transition across r²SCAN+rVV10's least direct gap, at Γ, is forbidden or nearly so: its Kane energy 2|p|²/m is under 0.01 eV. The first transition at that point whose mean Kane energy is 1 eV or more lies 0.34 eV higher.", "Some polarisation reaches 1 per μm at 4.23 eV, and at 4.97 eV all of them do, a spread of 0.74 eV. The first polarisation lies nearly perpendicular to the ab plane and the last at 11° from a, 85° apart.", "Up to 11 eV, the mean ε₂, smoothed by 0.1 eV, has peaks of 2.3 at 4.6 eV, 1.9 at 5.2 eV, 3.3 at 6.2 eV and 2.2 at 8.6 eV.", "The onsets share the error of HSE06's gap. In our tests on crystals other than halides to which it gave 4 to 6 eV, HSE06 missed 14 measured band gaps by 0.4 eV on average, nearly always too narrow, and 28 edges of absorption by as much, either way."]}, "run_times": {"this_property": ["HSE06 single point with band energies (68 atoms, 12 k-points, bands at 6 k-points): 44 s on 16 vCPUs (AMD EPYC).", "r²SCAN+rVV10 single point with independent-particle optics (68 atoms, 24 k-points, 12-point k-mesh for the optics, 326 bands, k·p interpolation between the k-points): 62 s on 16 vCPUs (AMD EPYC).", "r²SCAN+rVV10 single point with independent-particle optics (68 atoms, 24 k-points, 1 k-point for the optics, 94 empty bands): 35 s on 16 vCPUs (AMD EPYC).", "Together these used 38 vCPU-minutes."]}}